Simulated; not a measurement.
{"series": "Ions by the loss of OMe from SnHₙ(OMe)2, in the gas", "what_changes": "the number of H ligands, n", "about": "These values are gathered from the members' own records, and the series may have further members that aren't given here. A pair of members is compared in the methods that have both. The methods disagree on it if two put it in opposite orders, each by more than any stated margin, and it's otherwise too close to tell if one is within that margin. Signs are counted likewise. A percentage is null where the mean size is within the margin. Agreement between methods doesn't show that they're right.", "quantities": [{"quantity": "the threshold at 0 K of dissociative attachment, with the electron on what is lost, in eV", "methods_and_checks": ["A threshold is the least energy that an electron has to bring for the parts at rest, with no barrier or resonance calculated, and a negative one means that the step gives out energy. Single points in PySCF, in a triple-zeta basis with diffuse functions (quadruple zeta for CCSD(T)), on ωB97X-D3(BJ) structures, with a shared spin–orbit shift and, unless the value is vertical, zero-point energy. A member may never have been made. Each ion has the lowest form that any start reached. Other isomers weren't searched for, and may lie lower. Thresholds of attachment aren't checked against measurements."], "members": [{"member": "e⁻ + Sn(OMe)2 → Sn(OMe) + OCH3⁻", "ωB97M-V": 2.01, "PBE0-D3(BJ)": 1.96, "r²SCAN-D4": 1.98, "B2GP-PLYP-D3(BJ)": 2.07, "CCSD(T)": 2.07}, {"member": "e⁻ + SnH(OMe)2 → SnH(OMe) + OCH3⁻", "ωB97M-V": 0.24, "PBE0-D3(BJ)": 0.3, "r²SCAN-D4": 0.39, "B2GP-PLYP-D3(BJ)": 0.25, "CCSD(T)": 0.25}, {"member": "e⁻ + SnH2(OMe)2 → SnH2(OMe) + OCH3⁻", "ωB97M-V": 1.83, "PBE0-D3(BJ)": 1.75, "r²SCAN-D4": 1.68, "B2GP-PLYP-D3(BJ)": 1.87, "CCSD(T)": 1.93}], "agreement": {"margin": 0.05, "all methods": {"on_each_member's_sign": {"agree": 3, "disagree": 0}, "on_each_pair's_order": {"agree": 3, "disagree": 0}}, "PBE0-D3(BJ) against ωB97M-V": {"on_each_member's_sign": {"agree": 3, "disagree": 0}, "on_each_pair's_order": {"agree": 3, "disagree": 0}, "mean_difference": -0.0233, "mean_absolute_difference_as_percent_of_the_mean_size": 4.7, "mean_absolute_difference_in_changes_between_members_as_percent_of_their_mean_size": 7.9}, "r²SCAN-D4 against ωB97M-V": {"on_each_member's_sign": {"agree": 3, "disagree": 0}, "on_each_pair's_order": {"agree": 3, "disagree": 0}, "mean_difference": -0.01, "mean_absolute_difference_as_percent_of_the_mean_size": 8.1, "mean_absolute_difference_in_changes_between_members_as_percent_of_their_mean_size": 16.9}, "B2GP-PLYP-D3(BJ) against ωB97M-V": {"on_each_member's_sign": {"agree": 3, "disagree": 0}, "on_each_pair's_order": {"agree": 3, "disagree": 0}, "mean_difference": 0.0367, "mean_absolute_difference_as_percent_of_the_mean_size": 2.7, "mean_absolute_difference_in_changes_between_members_as_percent_of_their_mean_size": 2.8}, "CCSD(T) against ωB97M-V": {"on_each_member's_sign": {"agree": 3, "disagree": 0}, "on_each_pair's_order": {"agree": 3, "disagree": 0}, "mean_difference": 0.0567, "mean_absolute_difference_as_percent_of_the_mean_size": 4.2, "mean_absolute_difference_in_changes_between_members_as_percent_of_their_mean_size": 5.1}}}, {"quantity": "the threshold at 0 K of dissociative ionisation, in eV", "methods_and_checks": ["A threshold is the least energy that an electron has to bring for the parts at rest, with no barrier or resonance calculated, and a negative one means that the step gives out energy. Single points in PySCF, in a triple-zeta basis with diffuse functions (quadruple zeta for CCSD(T)), on ωB97X-D3(BJ) structures, with a shared spin–orbit shift and, unless the value is vertical, zero-point energy. A member may never have been made. Each ion has the lowest form that any start reached. Other isomers weren't searched for, and may lie lower. The check that follows covers only the members that are marked as within it. On 16 measured thresholds of dissociative ionisation (of halomethanes, three hydrides and three carbonyls), ωB97M-V is off by a mean of 0.25 eV (2.1%), which passes the limit of 3% that was set beforehand, as do its trends."], "members": [{"member": "e⁻ + Sn(OMe)2 → Sn(OMe)⁺ + OCH3 + 2 e⁻", "ωB97M-V": 9.88, "PBE0-D3(BJ)": 9.79, "r²SCAN-D4": 9.84, "B2GP-PLYP-D3(BJ)": 9.91, "CCSD(T)": 10.03}, {"member": "e⁻ + SnH(OMe)2 → SnH(OMe)⁺ + OCH3 + 2 e⁻", "ωB97M-V": 10.29, "PBE0-D3(BJ)": 10.15, "r²SCAN-D4": 10.16, "B2GP-PLYP-D3(BJ)": 10.29, "CCSD(T)": 10.44}, {"member": "e⁻ + SnH2(OMe)2 → SnH2(OMe)⁺ + OCH3 + 2 e⁻", "ωB97M-V": 10.6, "PBE0-D3(BJ)": 10.45, "r²SCAN-D4": 10.47, "B2GP-PLYP-D3(BJ)": 10.63, "CCSD(T)": 10.76}], "agreement": {"margin": 0.05, "all methods": {"on_each_member's_sign": {"agree": 3, "disagree": 0}, "on_each_pair's_order": {"agree": 3, "disagree": 0}}, "PBE0-D3(BJ) against ωB97M-V": {"on_each_member's_sign": {"agree": 3, "disagree": 0}, "on_each_pair's_order": {"agree": 3, "disagree": 0}, "mean_difference": -0.127, "mean_absolute_difference_as_percent_of_the_mean_size": 1.2, "mean_absolute_difference_in_changes_between_members_as_percent_of_their_mean_size": 8.3}, "r²SCAN-D4 against ωB97M-V": {"on_each_member's_sign": {"agree": 3, "disagree": 0}, "on_each_pair's_order": {"agree": 3, "disagree": 0}, "mean_difference": -0.1, "mean_absolute_difference_as_percent_of_the_mean_size": 1.0, "mean_absolute_difference_in_changes_between_members_as_percent_of_their_mean_size": 12.5}, "B2GP-PLYP-D3(BJ) against ωB97M-V": {"on_each_member's_sign": {"agree": 3, "disagree": 0}, "on_each_pair's_order": {"agree": 3, "disagree": 0}, "mean_difference": 0.02, "mean_absolute_difference_as_percent_of_the_mean_size": 0.2, "mean_absolute_difference_in_changes_between_members_as_percent_of_their_mean_size": 4.2}, "CCSD(T) against ωB97M-V": {"on_each_member's_sign": {"agree": 3, "disagree": 0}, "on_each_pair's_order": {"agree": 3, "disagree": 0}, "mean_difference": 0.153, "mean_absolute_difference_as_percent_of_the_mean_size": 1.5, "mean_absolute_difference_in_changes_between_members_as_percent_of_their_mean_size": 1.4}}}, {"quantity": "the threshold at 0 K of dissociative attachment, with the electron on what remains, in eV", "methods_and_checks": ["A threshold is the least energy that an electron has to bring for the parts at rest, with no barrier or resonance calculated, and a negative one means that the step gives out energy. Single points in PySCF, in a triple-zeta basis with diffuse functions (quadruple zeta for CCSD(T)), on ωB97X-D3(BJ) structures, with a shared spin–orbit shift and, unless the value is vertical, zero-point energy. A member may never have been made. Each ion has the lowest form that any start reached. Other isomers weren't searched for, and may lie lower. Thresholds of attachment aren't checked against measurements."], "members": [{"member": "e⁻ + Sn(OMe)2 → Sn(OMe)⁻ + OCH3", "ωB97M-V": 2.58, "PBE0-D3(BJ)": 2.34, "r²SCAN-D4": 2.3, "B2GP-PLYP-D3(BJ)": 2.7, "CCSD(T)": 2.66}, {"member": "e⁻ + SnH(OMe)2 → SnH(OMe)⁻ + OCH3", "ωB97M-V": 0.82, "PBE0-D3(BJ)": 0.72, "r²SCAN-D4": 0.75, "B2GP-PLYP-D3(BJ)": 0.91, "CCSD(T)": 0.9}, {"member": "e⁻ + SnH2(OMe)2 → SnH2(OMe)⁻ + OCH3", "ωB97M-V": 1.1, "PBE0-D3(BJ)": 1.0, "r²SCAN-D4": 0.96, "B2GP-PLYP-D3(BJ)": 1.22, "CCSD(T)": 1.25}], "agreement": {"margin": 0.05, "all methods": {"on_each_member's_sign": {"agree": 3, "disagree": 0}, "on_each_pair's_order": {"agree": 3, "disagree": 0}}, "PBE0-D3(BJ) against ωB97M-V": {"on_each_member's_sign": {"agree": 3, "disagree": 0}, "on_each_pair's_order": {"agree": 3, "disagree": 0}, "mean_difference": -0.147, "mean_absolute_difference_as_percent_of_the_mean_size": 9.8, "mean_absolute_difference_in_changes_between_members_as_percent_of_their_mean_size": 8.0}, "r²SCAN-D4 against ωB97M-V": {"on_each_member's_sign": {"agree": 3, "disagree": 0}, "on_each_pair's_order": {"agree": 3, "disagree": 0}, "mean_difference": -0.163, "mean_absolute_difference_as_percent_of_the_mean_size": 10.9, "mean_absolute_difference_in_changes_between_members_as_percent_of_their_mean_size": 11.9}, "B2GP-PLYP-D3(BJ) against ωB97M-V": {"on_each_member's_sign": {"agree": 3, "disagree": 0}, "on_each_pair's_order": {"agree": 3, "disagree": 0}, "mean_difference": 0.11, "mean_absolute_difference_as_percent_of_the_mean_size": 7.3, "mean_absolute_difference_in_changes_between_members_as_percent_of_their_mean_size": 1.7}, "CCSD(T) against ωB97M-V": {"on_each_member's_sign": {"agree": 3, "disagree": 0}, "on_each_pair's_order": {"agree": 3, "disagree": 0}, "mean_difference": 0.103, "mean_absolute_difference_as_percent_of_the_mean_size": 6.9, "mean_absolute_difference_in_changes_between_members_as_percent_of_their_mean_size": 4.0}}}]}